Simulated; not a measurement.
{"molecule": "SiH(SH)", "what": "The cross section and rate for the ionisation of hydrido(sulfanyl)silicon by electrons, with its polarisability, in the gas", "formula": "H2SSi", "ligands": {"SH": "sulfanyl"}, "about": "Each species is calculated as one molecule in vacuum, in its lowest form found. Molecules are chosen to fill series, and some have never been made.", "series": ["The ions of MH(SH), in the gas", "The ions of Si(SH)X, in the gas", "The ions of SiHX, in the gas", "The ions of SiHₙ(SH), in the gas", "The ions of SiH₂₋ₙ(SH)ₙ, in the gas"], "method": {"structure": "The lowest form found of the neutral, a singlet, from starts that the learned potential OrbMol-v2 proposed. It was relaxed in ωB97X-D3(BJ), in PySCF.", "cross_section": "The binary-encounter-Bethe (BEB) model of Kim and Rudd (Phys. Rev. A 50, 3954), a formula with no fitted constant, on the binding and kinetic energies of Hartree–Fock orbitals from PySCF 2.15.1. Those are in def2-TZVP. The level with the largest share (96%) of the orbital that ωB97X-D3(BJ)'s ion lacks is moved to ωB97M-V's vertical ionisation energy, as is any that lies above that, and the others keep Hartree–Fock's energies, which are often too deep. The rates depend strongly on those levels, so they're rougher than the peak. It's the total over all the ions that a collision gives, but leaves out excitation followed by autoionisation. Orbitals of like energies are listed together. Atoms beyond Ne have that basis uncontracted, and SBKJC core potentials, after Huo and Kim (Chem. Phys. Lett. 319, 576). Ionisation from those cores is left out.", "on_G₀W₀'s_levels": "The same sum, on ωB97X-D3(BJ)'s orbitals in that basis, with their binding energies from PySCF's G₀W₀ (density-fitted, by analytic continuation), and with no level moved. Each estimates a band of the photoelectron spectrum, without spin–orbit coupling, though beyond about 20 eV a real band often breaks up into satellites. Levels that DFT puts deeper than 40 eV only keep DFT's energies, and are marked so. A level's make-up is Löwdin's, in the free atoms' orbitals.", "dipole_and_polarisability": "ωB97M-V without its VV10 term, in PySCF, with all electrons in x2c-TZVPPall and diffuse functions. The polarisability is the electronic part alone, from the dipole in small static fields."}, "checks_against_measurements": ["On 13 measured peak cross sections of main-group molecules (etchants, CO2 and halides of Si, Ga, Ge and Sn), BEB on Hartree–Fock's levels is off by a mean of 1.54 Å² (20.6%), and it misses the limits that were set beforehand (20% in values, 50% in their differences, and 85% of those with the right sign). Its mean signed error is -9.8%, and its largest is 3.71 Å². Its differences between related molecules are 38% off, and 10 of the 11 that are clearly not zero have the right sign. On those 13, BEB on G₀W₀'s levels is off by 22.7%, and misses the limits too. On 7 more (alcohols, oxides of nitrogen and C2H2), which are too few to judge, the two are off by 12.5% and 20.6%, or 16.1% and 19.5% with a rough value for SiMe4.", "The rates, and the cross sections away from the peak, aren't checked.", "On 240 measured photoelectron bands up to 20 eV, of 50 small closed-shell molecules with no metal (matched in order), G₀W₀ is off by a mean of 0.24 eV (1.6%) and at most 1.0 eV, which passes the limit of 3% that was set beforehand. On 58 measured first bands of closed shells, many with heavy atoms, G₀W₀ is off by a mean of 0.15 eV (1.3%) and at most 0.5 eV, which passes the limit of 3% that was set beforehand. Radicals' aren't checked.", "On 16 measured polarisabilities (of hydrides, halides, three metallocenes and OsO4), ωB97M-V is off by a mean of 0.31 Å³ (3.6%), which passes the limit of 6% that was set beforehand, as do its trends. It had no case like this one, so this counts as unchecked."], "vertical_ionisation_energy_eV": {"ωB97M-V": 9.19, "PBE0-D3(BJ)": 9.06, "r²SCAN-D4": 8.96, "B2GP-PLYP-D3(BJ)": 9.08, "CCSD(T)": 9.21}, "Hartree–Fock_orbitals_[binding_eV,kinetic_eV,electrons]": [[9.2, 13.3, 2, "moved to the ionisation energy"], [10.9, 16.5, 2], [12.6, 17.0, 2], [14.5, 17.1, 2], [18.1, 12.2, 2], [26.7, 11.2, 2]], "BEB_cross_section_Å²": {"10 eV": 0.206, "12 eV": 0.871, "15 eV": 2.22, "20 eV": 4.3, "30 eV": 6.73, "50 eV": 8.13, "70 eV": 8.04, "100 eV": 7.38, "200 eV": 5.37, "500 eV": 2.95, "1000 eV": 1.74}, "its_peak": {"eV": 56, "Å²": 8.17}, "BEB_rate_coefficient_for_Maxwellian_electrons_m³_per_s": {"kT = 2 eV": {"value": 4.2e-16, "with_the_methods'_highest_and_lowest_ionisation_energies": [4.2e-16, 4.7e-16]}, "kT = 3 eV": {"value": 2.9e-15, "with_the_methods'_highest_and_lowest_ionisation_energies": [2.9e-15, 3.2e-15]}, "kT = 5 eV": {"value": 1.6e-14, "with_the_methods'_highest_and_lowest_ionisation_energies": [1.6e-14, 1.7e-14]}, "kT = 10 eV": {"value": 7.1e-14, "with_the_methods'_highest_and_lowest_ionisation_energies": [7.1e-14, 7.3e-14]}}, "on_G₀W₀'s_levels": {"G₀W₀_levels_[binding_eV,kinetic_eV,electrons,make-up]": [[9.3, 13.9, 2, "45% Si 3p, 27% Si 3s"], [10.7, 16.6, 2, "86% S 3p"], [12.1, 17.1, 2, "42% S 3p, 29% H 1s"], [13.8, 17.0, 2, "52% S 3p, 20% H 1s"], [16.8, 12.1, 2, "39% Si 3s, 28% H 1s"], [23.0, 11.2, 2, "67% S 3s"]], "BEB_cross_section_Å²": {"10 eV": 0.169, "12 eV": 0.854, "15 eV": 2.34, "20 eV": 4.56, "30 eV": 7.16, "50 eV": 8.6, "70 eV": 8.48, "100 eV": 7.76, "200 eV": 5.63, "500 eV": 3.08, "1000 eV": 1.81}, "its_peak": {"eV": 56, "Å²": 8.64}, "BEB_rate_coefficient_for_Maxwellian_electrons_m³_per_s": {"kT = 2 eV": 4.2e-16, "kT = 3 eV": 3e-15, "kT = 5 eV": 1.7e-14, "kT = 10 eV": 7.5e-14}, "agreement": "Its first level, at 9.30 eV, is 1% above ωB97M-V's vertical ionisation energy. Its peak is 6% above that on Hartree–Fock's levels, and its rate at kT = 3 eV is 3% above theirs."}, "in_ωB97M-V": {"dipole_moment_D": 0.66, "mean_polarisability_Å³": 8.27}, "atoms_in_ωB97X-D3(BJ)_Å": "Si 0.000 0.000 0.000; H 1.345 -0.496 0.501; S 0.735 1.976 -0.038; H -0.385 2.565 -0.484", "run_times": ["ωB97X-D3(BJ) relaxations of a neutral species, with its vibrations, and its single points in four functionals and with spin–orbit coupling, and its ions at that structure, its Hartree–Fock orbitals and its dipole in small fields, in PySCF (4 atoms): 87 s on 4 vCPUs (AMD EPYC).", "a repeat of a neutral's Hartree–Fock orbitals, in PySCF (4 atoms): 12 s on 16 vCPUs (AMD EPYC).", "ωB97X-D3(BJ) single points of a neutral and its cation, with the neutral's Hartree–Fock orbitals and G0W0 levels, in PySCF (4 atoms): 16 s on 4 vCPUs (AMD EPYC)."]}